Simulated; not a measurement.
{"formula": "BaPd3Si2", "space_group": "C2/m", "property": "plasma frequency and Fermi velocity", "method": {"name": "r²SCAN", "program": "The DFT code and BoltzTraP2 26.3.1", "known_error": "In our tests on 28 metals, its plasma frequencies missed the measured ones by 13% in the median and were mostly too high, most of all in the magnets Fe and FeSn, at 1.7 and 2.6 times the measured."}, "notes": ["BoltzTraP2 interpolated the bands from 2071 irreducible k-points. The sums over the Fermi surface are at 300 K, without spin–orbit coupling. The plasma frequency is Drude's, unscreened. All electrons are taken to have one mean free path λ, which isn't calculated. Correlations that make electrons heavier are left out."], "structure": {"cell": {"a": 15.189, "b": 4.162, "c": 7.806, "beta": 111.85}, "sites": [["Ba", "4i", 0.1671, 0, 0.0741], ["Pd", "4i", 0.0312, 0, 0.3374], ["Pd", "4i", 0.3207, 0, 0.5783], ["Pd", "4i", 0.4054, 0, 0.3255], ["Si", "4i", 0.1671, 0, 0.6111], ["Si", "4i", 0.4835, 0, 0.8336]], "relaxed_in": "r²SCAN", "starting_structure": "a calculated one from the Alexandria database"}, "values": {"plasma_frequency_eV": 3.39, "rms_fermi_velocity_1e5_m_per_s": 4.46, "resistivity_times_mean_free_path_1e-16_ohm_m2": 20.9, "lowest_plasma_frequency_eV": 2.44, "highest_plasma_frequency_eV": 4.28, "resistivity_times_mean_free_path_along_best_axis_1e-16_ohm_m2": 15.2, "resistivity_times_mean_free_path_along_worst_axis_1e-16_ohm_m2": 32.3}, "ground_state": {"method": "r²SCAN", "program": "dft", "energy_above_hull_meV_per_atom": 60, "magnetic_order": "none"}, "notes_on_the_results": {"notes": ["The plasma frequency is 4.28 eV along b, 3.19 at 19° from c and 2.44 at 19° from the normal to the bc plane, with a root mean square of 3.39. On their own k-mesh, these sums have 0.42 states per eV and atom at the Fermi level.", "The resistivity times λ is 15.2 × 10⁻¹⁶ Ω m² along b, 21.6 at 17° from c and 32.3 at 17° from the normal to the bc plane, with a harmonic mean of 20.9."]}, "run_times": {"this_property": ["r²SCAN single point with band energies, 8 runs (12 atoms, 200 k-points): from 18 s (bands at 112 k-points) to 36 s (bands at 770 k-points) on 16 vCPUs (AMD EPYC), summing to 3.4 min.", "BoltzTraP2, band interpolation and Boltzmann transport, 4 runs (12 atoms, 6 bands): from 2 s (112 irreducible k-points) to 17 s (2,071 irreducible k-points) on 4 vCPUs, summing to 26 s.", "Together these used 56 vCPU-minutes."]}}